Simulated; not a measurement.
{"formula": "Ba3P3O10Cl", "space_group": "Pca2_1", "property": "relaxed structure and ground state", "method": {"name": "PBE", "program": "dft", "in_general": "The crystal is relaxed with density functional theory in a plane-wave PAW code, using PBE, a GGA functional, with spin. DFT starts from a learned potential's guess (PET-MAD or PET-OMat) where that lies near the starting structure, and from the starting structure too where the guess goes far. A few collinear magnetic orders are tried wherever a moment survives, and the relaxation keeps the starting symmetry unless such an order lowers it. All this is at 0 K, for perfectly ordered crystals, without zero-point energy, spin–orbit coupling, a Hubbard U or long-range dispersion forces."}, "values": {"volume_Å3_per_atom": 17.33, "density_g_per_cm3": 3.95, "formation_energy_eV_per_atom": -2.699, "band_gap_eV": 5.27, "least_direct_gap_eV": 5.27, "magnetic_order": "none"}, "structure": {"cell": {"a": 14.467, "b": 5.661, "c": 14.388}, "sites": [["Ba", "4a", 0.0582, 0.0059, 0], ["Ba", "4a", 0.1846, 0.4967, 0.4272], ["Ba", "4a", 0.2028, 1.0021, 0.7137], ["P", "4a", 0.0339, 0.5028, 0.6544], ["P", "4a", 0.0819, 0.512, 0.8606], ["P", "4a", 0.1763, 0.4883, 0.1331], ["O", "4a", 0.0068, 0.5199, 0.9351], ["O", "4a", 0.0231, 0.5393, 0.764], ["O", "4a", 0.0492, 0.2447, 0.6317], ["O", "4a", 0.0664, 0.4039, 0.1236], ["O", "4a", 0.1007, 0.6798, 0.6129], ["O", "4a", 0.1349, 0.2772, 0.8582], ["O", "4a", 0.147, 0.727, 0.8654], ["O", "4a", 0.1828, 0.738, 0.0927], ["O", "4a", 0.2054, 0.4713, 0.2345], ["O", "4a", 0.2209, 0.2955, 0.0723], ["Cl", "4a", 0.1258, 0.9936, 0.3694]], "relaxed_in": "PBE", "starting_structure": "a measured one from the Crystallography Open Database", "before_relaxation": {"space_group": "Pca2_1", "cell": {"a": 14.277, "b": 5.597, "c": 14.159}, "sites": [["Ba", "4a", 0.0577, 0.0127, 0], ["Ba", "4a", 0.1829, 0.4991, 0.4269], ["Ba", "4a", 0.2027, 0.9973, 0.7132], ["P", "4a", 0.0349, 0.5034, 0.6515], ["P", "4a", 0.0852, 0.5137, 0.8594], ["P", "4a", 0.1774, 0.4913, 0.1316], ["O", "4a", 0.0082, 0.5182, 0.9326], ["O", "4a", 0.0298, 0.5447, 0.7604], ["O", "4a", 0.0508, 0.2467, 0.6299], ["O", "4a", 0.0676, 0.4099, 0.1254], ["O", "4a", 0.098, 0.6797, 0.605], ["O", "4a", 0.1385, 0.2804, 0.8571], ["O", "4a", 0.1481, 0.7301, 0.8671], ["O", "4a", 0.1841, 0.7352, 0.0879], ["O", "4a", 0.208, 0.4827, 0.2329], ["O", "4a", 0.2205, 0.2921, 0.0728], ["Cl", "4a", 0.1205, 0.9963, 0.3612]]}}, "measured": ["Measured at an unlisted temperature: a = 14.277 Å, b = 5.597 Å and c = 14.159 Å (Yu et al., Journal of the American Chemical Society, 2013; COD 4120694). The relaxed volume is 4.2% larger. In the measured cell, the relaxed fractional coordinates put every atom within 0.12 Å of its measured place."], "notes_on_the_results": {"notes": ["Relaxed Ba₃P₃O₁₀Cl: space group Pca2_1, 68 atoms in the primitive cell, 17.33 Å³ per atom, 3.95 g/cm³", "Neighbours: Ba1 has 9 O at 2.71 to 3.33 Å and 1 Cl at 3.26 Å [1 more O at 3.85 Å]. Ba2 has 7 O at 2.74 to 3.35 Å and 2 Cl at 3.05 and 3.09 Å [2 more O at 3.81 to 3.82 Å]. Ba3 has 8 O at 2.76 to 3.30 Å and 1 Cl at 3.34 Å [1 more O at 3.76 Å]. P1, P2 and P3 have 4 O at 1.51 to 1.67 Å. O1, O6, O7 and O10 have 1 P at 1.53 to 1.54 Å and 3 Ba at 2.74 to 3.14 Å. O2 has 2 P at 1.60 and 1.64 Å (141° apart). O3 has 1 P at 1.51 Å and 2 Ba at 2.83 and 2.87 Å. O4 has 2 P at 1.61 and 1.67 Å (138° apart) and 1 Ba at 2.87 Å. O5 has 1 P at 1.52 Å and 3 Ba (1 at 2.76, 1 at 3.11 and 1 at 3.33 Å). O8 has 1 P at 1.53 Å and 3 Ba (1 at 2.71, 1 at 2.83 and 1 at 3.35 Å). O9 has 1 P at 1.52 Å and 3 Ba (1 at 2.79, 1 at 2.98 and 1 at 3.30 Å). Cl has 4 Ba at 3.05 to 3.34 Å. The shortest Ba–P distance is 3.46 Å.", "Formation energy: −2.699 eV per atom, from bcc Ba (space group Im-3m), black P (space group Cmce; measured enthalpies usually start from red P or else from white P, which lies higher), O₂ molecules and Cl₂ molecules.", "Magnetism: no moments survive from a start with parallel spins.", "Band gap (PBE): 5.27 eV, direct, at Γ."]}, "run_times": {"this_calculation": ["The learned potential PET-MAD, first guess at the structure, which DFT may not use (68 atoms): 23 s on 4 vCPUs (Intel Xeon).", "PBE single point, 2 runs (68 atoms): 30 s (8 k-points, spin-polarised) and 38 s (32 k-points) on 16 vCPUs (AMD EPYC).", "PBE relaxation (68 atoms, 8 k-points, 8 steps): 79 s on 16 vCPUs (Intel Xeon).", "PBE single point with band energies, 2 runs (68 atoms, 8 k-points): 88 s (bands at 4 k-points) and 2.6 min (bands at 24 k-points) on 16 vCPUs.", "Together these used 1.8 vCPU-hours."]}}